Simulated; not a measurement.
{"formula": "SmSI", "space_group": "R-3m", "property": "dielectric response", "method": {"name": "r²SCAN perturbation theory for the field, and r²SCAN+rVV10 finite displacements for the vibrations, at 0 K", "program": "our DFT code", "known_error": "In our tests against measurements, in r²SCAN, electronic permittivities of main-group and closed-shell compounds were typically 4% too high (65 crystals), and static ones under 20 were 4% off (85, mostly measured at room temperature), but no tested crystal had 4f in the core without being an oxide."}, "notes": ["The indices and the reflectance, at normal incidence, hold well below the gap and above the vibrations, and the polarisability is by Clausius and Mossotti's relation. A single permittivity is a mean over directions, and the single index and the reflectance follow from the mean electronic permittivity. The principal indices are listed lowest first, and the birefringence is their spread.", "Tensors have x along a and y in the plane of a and b, and a Born tensor is that of the atom at its site's listed position, with a row for each direction of the field.", "The listed frequencies are harmonic, at Γ and transverse, with each degenerate set given once. Stability away from Γ wasn't calculated.", "The values leave out spin–orbit coupling.", "The remaining notes are on the crystal's structure and ground state.", "Sm is calculated as trivalent, with its 4f electrons held in the core, so their moment and levels are left out. Its PAW file is pslibrary's, regenerated with an added f projector that was set by agreement with VASP.", "Sm's empty 4f level may really lie below the conduction band, and narrow the gap.", "The gap in r²SCAN+rVV10 is usually too narrow, unless a real 4f level lies inside it.", "With spin–orbit coupling a gap in r²SCAN+rVV10 is usually too narrow, so it needn't be nearer the real one than the gap without.", "The ground state's values with spin–orbit coupling are our DFT code's without it, plus the changes that VASP finds in r²SCAN, since our DFT code can't add it with our PAW files that hold 4f electrons in the core."], "caution": "The crystal's structure or ground state is in some doubt; see the notes after the results.", "values": {"static_permittivity": 9.04, "electronic_permittivity": 4.9, "ionic_permittivity": 4.14, "refractive_index": 2.21, "principal_refractive_indices": [2.102, 2.267, 2.267], "birefringence": 0.164, "reflectance_below_the_gap": 0.143, "electronic_polarisability_Å3_per_formula_unit": 13.2, "static_permittivity_tensor": [[10.6, 0, 0], [0, 10.6, 0], [0, 0, 5.83]], "electronic_permittivity_tensor": [[5.14, 0, 0], [0, 5.14, 0], [0, 0, 4.42]], "born_charges_e": [{"site": "Sm", "mean": 3.54, "tensor": [[4.05, 0, 0], [0, 4.05, 0], [0, 0, 2.51]]}, {"site": "S", "mean": -2.32, "tensor": [[-2.67, 0, 0], [0, -2.67, 0], [0, 0, -1.61]]}, {"site": "I", "mean": -1.22, "tensor": [[-1.38, 0, 0], [0, -1.38, 0], [0, 0, -0.9]]}], "infrared_active_frequencies_cm-1": [78, 114, 256, 262], "permittivity_that_each_adds": [2.09, 0.19, 1.58, 0.28], "other_optical_frequencies_cm-1": [49, 75, 87, 146, 254, 283], "highest_polar_longitudinal_frequency_cm-1": 311}, "structure": {"cell": {"a": 4.552, "c": 32.735}, "sites": [["Sm", "6c", 0, 0, 0.1119], ["S", "6c", 0, 0, 0.1982], ["I", "6c", 0, 0, 0.3842]], "relaxed_in": "r²SCAN+rVV10", "starting_structure": "a measured one from the Crystallography Open Database"}, "ground_state": {"method": "r²SCAN+rVV10", "program": "our DFT code", "energy_above_hull_meV_per_atom": 0, "magnetic_order_without_4f_moments": "none"}, "notes_on_the_results": {"notes": ["Of the 4.14 that the ions add to the mean permittivity, 2.09 comes from the vibration at 78 cm⁻¹ (kinetic energy 59% I and 37% Sm) and 1.58 from that at 256 cm⁻¹ (85% S and 15% Sm). The polar vibrations' mean frequency, weighted by what each adds and taken over inverse squares, is 103 cm⁻¹.", "The lowest optical vibration's kinetic energy is 66% I and 30% Sm, and the highest one's 92% S.", "The structure's symmetry forbids piezoelectricity.", "The remaining notes are on the crystal's structure and ground state.", "The ground state's band edges weren't searched for again with spin–orbit coupling, so its gap with that may be too wide."]}, "run_times": {"this_property": ["Our DFT code, r²SCAN+rVV10 finite-difference Γ-point phonons with their ground state (6 atoms, 50 k-points): 91 s on 16 vCPUs (AMD EPYC).", "Our DFT code, r²SCAN DFPT permittivity and Born charges with their ground state (6 atoms, 50 k-points, 72-point k-mesh for the field's response in a reduced basis, 560-point k-mesh for the sum of the electric susceptibility): 2.6 min on 4 vCPUs (AMD EPYC).", "Together these used 35 vCPU-minutes."]}}